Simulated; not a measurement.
{"formula": "MnGeO3", "space_group": "R-3", "property": "magnetocrystalline anisotropy and orbital moments", "method": {"name": "r²SCAN with spin–orbit coupling, in the projected form, by second variation", "program": "dft", "known_error": "On insulators with first-row d³ or high-spin d⁵ ions in our tests, it missed the measured anisotropy by up to 0.35 meV per magnetic atom. On eight of those in the DFT code, second variation missed by up to 0.13 meV, which was half of that crystal's measured value, and gave the wrong sign for one with a tiny anisotropy. r²SCAN has no unique form for spins that can tilt. On 60 random magnets with small cells, in the DFT code but with older PAW data and coarser k-meshes, the spin–orbit part in its multicollinear form, which we trust less, differed from the projected form's by a median of 21%, and had the other sign for 6. In the projected form, second variation came within 10% of self-consistent runs for 56 of the 58 of those that had both."}, "notes": ["Spin–orbit coupling is added to the collinear state by second variation. In r²SCAN the spin moments within atomic spheres are Mn ±4.12 μB. This calculation leaves out the U, so its moments and gap differ from the ground state's. Without spin–orbit coupling, and on a rough k-mesh, the gap is about 2.1 eV.", "The anisotropy is for 0 K, and includes the dipolar energy.", "The remaining notes are on the crystal's structure and ground state.", "The measured crystal that matches it was made under high pressure, and may be only metastable at normal pressure.", "In our tests on oxides of divalent Mn or Ni, the gap in r²SCAN with a U was mostly too narrow, by up to 1.8 eV.", "r²SCAN+U can choose the wrong magnetic order, or give one to a crystal that really has none."], "caution": "Some of these results are doubtful; see the notes after them.", "structure": {"cell": {"a": 5.021, "c": 14.395}, "sites": [["Mn", "6c", 0, 0, 0.1363], ["Ge", "6c", 0, 0, 0.3427], ["O", "18f", 0.0128, 0.3824, 0.9261]], "relaxed_in": "r²SCAN+U (U = 1.7 eV on Mn)", "starting_structure": "a measured one from the Crystallography Open Database"}, "values": {"anisotropy_constant_MJ_per_m3": 0.082, "anisotropy_energy_meV_per_magnetic_atom": 0.027, "easy_axis": "c", "direction_is_clear_of_the_known_error": false}, "measured": ["The measured direction of the moments is along c, by neutron diffraction, on a powder (Tsuzuki et al., Journal of the Physical Society of Japan, 1974).", "A measured direction is that of the real order, which may not be the calculated one, and can change with temperature.", "Measured on MnGeO3 (orthopyroxene (enstatite type), Pbca): magnetic anisotropy constant 0.0043 MJ/m³ (K1 within the (100) plane, antiferromagnetic state)."], "ground_state": {"method": "r²SCAN+U", "program": "dft", "energy_above_hull_meV_per_atom": 0, "magnetic_order": "antiferromagnetic"}, "notes_on_the_results": {"notes": ["In the calculated order, spins are opposed in all of the Mn–Mn pairs at 3.03 Å and in all at 3.92 Å. The real crystal's pattern can be another.", "The easy axis comes out as c. Spins at right angles to it, along a, cost 0.0267 meV per magnetic atom more, so K = 0.082 MJ/m³. K is less than semilocal functionals usually miss by in an insulator, so which direction is easier isn't settled.", "In meV per magnetic atom, the energy along a less that along c is made of −0.0037 from spin–orbit coupling in second variation and +0.0303 from the dipolar fields between the atoms (without a sample's shape). Half the change in each element's spin–orbit energy is Mn +0.0038, Ge −0.0041, O −0.0034. That splits what two elements cause together equally between them, and would add up to the first part if second order were exact.", "Orbital moments projected on orthogonalised (Löwdin) atomic orbitals are all under 0.002 μB.", "The dipolar part is summed over the spin density of the run without spin–orbit coupling. It leaves out each atom's field on itself, taking an atom to be all the points that lie nearest to it. With touching spheres as the atoms, it would be +0.0326 meV per magnetic atom, in place of +0.0303.", "In its projected form, r²SCAN sees the spin density only along the direction that is being tested, so a tilt of the spins away from that direction has no exchange field.", "The finest k-mesh has 784 points, with a smearing of 0.05 eV. The directions are compared by their free energies at that smearing. The PAW data and the cutoff, of 594 eV, are the defaults of the DFT code."]}, "run_times": {"this_property": ["r²SCAN single point (10 atoms, 98 k-points, spin-polarised): 13 s on 4 vCPUs (Intel Xeon).", "NumPy and SciPy, dipolar sum over the spin density: 6 s on 4 vCPUs (Intel Xeon).", "r²SCAN single point with force-theorem magnetic anisotropy, continued from the converged state, 2 runs (10 atoms, 98 k-points, spin-polarised): 32 s and 1.8 min (784-point k-mesh for the non-self-consistent bands) on 4 vCPUs (Intel Xeon).", "Together these used 10 vCPU-minutes."]}}